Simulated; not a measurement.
{"formula": "LuPtSn", "space_group": "P-62m", "property": "plasma frequency and Fermi velocity", "method": {"name": "r²SCAN", "program": "The DFT code and BoltzTraP2 26.3.1", "known_error": "In our tests on 28 metals, its plasma frequencies missed the measured ones by 13% in the median and were mostly too high, most of all in the magnets Fe and FeSn, at 1.7 and 2.6 times the measured."}, "notes": ["BoltzTraP2 interpolated the bands from 108 irreducible k-points. The sums over the Fermi surface are at 300 K, without spin–orbit coupling. The plasma frequency is Drude's, unscreened. All electrons are taken to have one mean free path λ, which isn't calculated. Correlations that make electrons heavier are left out."], "caution": "The crystal's structure or ground state is in some doubt; see the notes after the results.", "values": {"plasma_frequency_eV": 3.25, "rms_fermi_velocity_1e5_m_per_s": 5.34, "resistivity_times_mean_free_path_1e-16_ohm_m2": 26.4, "lowest_plasma_frequency_eV": 2.52, "highest_plasma_frequency_eV": 4.35, "resistivity_times_mean_free_path_along_best_axis_1e-16_ohm_m2": 14.0, "resistivity_times_mean_free_path_along_worst_axis_1e-16_ohm_m2": 47.1}, "structure": {"cell": {"a": 7.409, "c": 3.938}, "sites": [["Lu", "3f", 0.4028, 0, 0], ["Pt", "1a", 0, 0, 0], ["Pt", "2d", "1/3", "2/3", 0.5], ["Sn", "3g", 0.7383, 0, 0.5]], "relaxed_in": "r²SCAN", "starting_structure": "a calculated one from the Materials Project"}, "ground_state": {"method": "r²SCAN", "program": "dft", "energy_above_hull_meV_per_atom": 0, "magnetic_order": "none"}, "notes_on_the_results": {"notes": ["The plasma frequency is 2.52 eV in the ab plane and 4.35 along c, with a root mean square of 3.25. On their own k-mesh, these sums have 0.29 states per eV and atom at the Fermi level.", "The resistivity times λ is 47.1 × 10⁻¹⁶ Ω m² in the ab plane and 14.0 along c, with a harmonic mean of 26.4.", "The remaining notes are on the crystal's structure and ground state.", "Learned potentials relaxed some other structures of this formula and put them higher, and DFT didn't calculate them, so one may still be lower."]}, "run_times": {"this_property": ["r²SCAN single point with band energies, 2 runs (9 atoms, 270 k-points): 28 s (bands at 56 k-points) and 38 s (bands at 108 k-points) on 4 vCPUs (AMD EPYC).", "r²SCAN single point with band energies (9 atoms, 270 k-points, bands at 320 k-points): 31 s on 16 vCPUs (AMD EPYC).", "BoltzTraP2, band interpolation and Boltzmann transport, 2 runs (9 atoms, 5 bands): 5 s (108 irreducible k-points) and 6 s (56 irreducible k-points) on 4 vCPUs (Intel Xeon).", "Together these used 13 vCPU-minutes."]}}